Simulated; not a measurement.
{"material": "amorphous SiO₂/largely crystalline HfO₂ with an oxide layer of 75% Po and 25% Ta", "family": "dipole layers between amorphous silica and largely crystalline hafnia", "design": {"dopant": "Po", "codopant": "Ta", "share": 25}, "added_cations_1e14_per_cm2": {"Po": 5.44, "Ta": 1.81}, "method": "Learned potentials made this structure. NEP89 quenched the two films, and PET-MAD relaxed them, and then, with every mass set to 25 u, melted the middle of the stack at 5000 K, held it at 3200 K for 4.5 ps, cooled it to 1400 K in 9 ps and then to 100 K, and relaxed it. r²SCAN at 500 eV (PAW, Γ point, dipole correction) then relaxed it for up to 12 steps, towards 0.12 eV/Å. Atoms tagged 0 stayed where the potentials put them, and those tagged 2 moved as one body. The undoped stacks' and crystalline oxides' values were calculated beforehand in the DFT code, with the same PAW files. A threshold shift is the vacuum step of a blank, which is the same stack with a layer of HfO₂, less this stack's.", "check_against_measurements": "This method missed its check: for six elements, differences between mean shifts were 0.32 V off, where 0.25 was allowed and predicting no change gives 0.44. That supports a large change's direction, and not its size. The other quantities are unchecked. No measured shift was compared for Po.", "limits": "There is no silicon channel, gate metal or fixed charge, and the layer was put at the interface by hand. The potentials have no explicit long-range electrostatics. PET-MAD's energies favour large dipoles more than r²SCAN's do, so it probably exaggerates differences between layers. The slab's free faces can set its gap. The melt's height is fixed by an assumed volume for each oxide, which the added thickness mostly repeats.", "note": "This is one small glass. Its step scatters from glass to glass by 0.6 to 1.2 V, depending on the layer, so only the mean of many is a prediction. A state's shares are as the DFT code divides it among the atoms, and another division would give other shares.", "zero_of_the_shifts": "The blank only adds HfO₂ to HfO₂, which should shift nothing, yet its vacuum step lies 0.26 ± 0.05 V from that of the stack with no layer, for an unknown cause. So the zero of these shifts is unsure by about that much, and those from the blank were mostly more negative than the measured ones.", "threshold_shift_of_all_cells_V": {"mean": -0.857, "standard_error": 0.063, "cells": 126, "mean_from_the_stack_with_no_layer": -0.587}, "r2SCAN": {"vacuum_step_hafnia_less_silica_eV": -0.632, "slab_gap_eV": 3.392, "highest_filled_state_shares": {"O": 0.95, "Si": 0.0, "Hf": 0.02, "Po": 0.02, "Ta": 0.01}, "lowest_empty_state_shares": {"O": 0.44, "Si": 0.02, "Hf": 0.03, "Po": 0.48, "Ta": 0.03}, "threshold_shift_V": -0.459, "largest_force_left_eV_per_angstrom": 0.541, "dopants": {"Po": {"effective_coordination_number": 3.43, "oxygen_bond_angstrom": 2.057, "share_of_its_oxygens_on_Si": 0.26, "share_of_its_oxygens_on_Hf": 0.58}, "Ta": {"effective_coordination_number": 5.58, "oxygen_bond_angstrom": 1.981, "share_of_its_oxygens_on_Si": 0.08, "share_of_its_oxygens_on_Hf": 0.83}}, "Si_O_Si_bridges": 40, "oxygens_on_one_Si": 16, "O_O_bonds": 0}, "structure_from_the_learned_potentials": {"cell_angstrom": [10.5, 10.5, 30.0], "elements": "O O O Si O O Si Si O O O O O O Si O O Si Si O O O Si O O Si Si Si Si O O O Si Si O O O O O O O O O Si O Si O O O O O O Si Si Si O Si O Si O Si O O Si O Si Si O O O O O O O Hf Hf O O O Hf O O O Hf O Hf Hf O O O O Hf O Hf O O Hf O Hf O Hf O O Hf O Hf O O O O O O Hf O O O O Hf Hf Hf O O O O O Hf O Hf O O O Hf Hf Hf O O Hf O Hf O O O O O Po O Po O Po O O O O O O O O O O Po O Ta O Po O Ta O O Po", "tags": "0101010001001100011110011111000000101000011100110011001110000000111100112121111221111222211111112111122221221222211122112221111212112112212211211111111111111111111111111", "positions_angstrom": [[1.491, 1.993, 8.934], [2.349, 4.316, 10.338], [9.067, 2.102, 5.428], [0.999, 8.24, 13.796], [9.126, 8.83, 7.585], [4.614, 8.127, 10.589], [10.117, 4.784, 8.309], [3.852, 3.66, 6.597], [1.049, 8.034, 7.652], [0.052, 8.493, 12.466], [8.272, 7.332, 5.585], [5.706, 0.946, 8.155], [7.289, 2.12, 9.937], [0.295, 10.159, 9.136], [5.2, 6.271, 7.211], [8.322, 10.027, 5.39], [3.523, 3.583, 8.157], [0.556, 1.072, 9.874], [1.433, 5.641, 10.337], [8.473, 6.783, 15.874], [5.509, 4.332, 14.63], [2.605, 4.09, 5.684], [10.39, 8.672, 8.588], [1.218, 0.989, 11.354], [8.54, 3.36, 12.063], [8.494, 2.117, 11.054], [7.051, 10.325, 11.597], [2.494, 5.09, 17.223], [1.323, 4.971, 6.059], [8.034, 4.657, 5.782], [4.728, 7.453, 6.205], [4.507, 6.543, 8.659], [7.152, 0.854, 8.906], [3.943, 8.838, 6.501], [2.278, 6.949, 9.766], [4.949, 4.838, 6.507], [10.446, 5.034, 9.831], [9.481, 3.463, 7.605], [6.614, 1.457, 5.709], [8.233, 0.871, 7.687], [0.058, 4.29, 5.319], [7.096, 10.079, 9.933], [4.017, 9.005, 16.478], [3.659, 7.742, 9.326], [1.112, 4.947, 7.687], [1.286, 8.006, 6.04], [9.763, 1.993, 10.087], [3.488, 2.027, 10.516], [4.82, 10.1, 6.074], [6.773, 6.34, 7.472], [5.606, 6.815, 14.326], [10.054, 7.824, 9.907], [9.26, 3.594, 5.988], [5.319, 1.043, 6.564], [2.725, 2.977, 9.442], [8.624, 6.684, 11.688], [2.802, 1.197, 11.76], [9.29, 6.03, 7.67], [9.034, 8.709, 5.961], [0.013, 8.662, 5.311], [8.076, 6.075, 6.588], [2.578, 8.879, 5.651], [1.52, 6.485, 5.562], [8.101, 0.973, 6.064], [8.389, 0.7, 11.887], [10.094, 7.308, 11.473], [8.431, 3.442, 13.709], [7.348, 2.338, 14.146], [3.565, 8.89, 8.08], [4.25, 2.17, 6.168], [6.986, 8.768, 12.121], [5.814, 0.536, 12.336], [6.794, 5.374, 23.982], [10.033, 6.76, 18.622], [4.082, 5.611, 24.082], [3.928, 10.011, 20.259], [10.313, 7.522, 20.897], [7.471, 2.731, 18.407], [10.191, 1.005, 16.331], [4.199, 1.709, 24.122], [8.106, 0.26, 24.124], [4.821, 2.044, 15.817], [1.039, 8.802, 17.71], [9.399, 9.701, 20.554], [3.441, 8.427, 19.153], [6.864, 7.302, 23.296], [1.3, 3.567, 22.513], [5.161, 7.324, 24.515], [10.38, 3.492, 24.101], [1.143, 4.765, 16.416], [6.006, 5.745, 11.711], [1.267, 7.728, 19.353], [9.932, 4.062, 19.729], [8.256, 7.333, 17.843], [8.371, 0.914, 21.589], [8.046, 4.955, 14.274], [9.457, 9.082, 23.917], [2.339, 6.786, 21.092], [3.566, 5.404, 20.365], [3.843, 0.754, 18.455], [0.735, 0.222, 17.884], [7.923, 8.06, 24.689], [8.209, 6.184, 22.151], [9.072, 5.111, 23.676], [5.59, 1.958, 22.689], [9.246, 5.805, 20.404], [2.613, 2.118, 23.04], [4.793, 5.398, 22.267], [7.617, 6.053, 19.206], [2.228, 5.024, 23.519], [2.877, 0.0, 24.281], [8.382, 9.015, 22.207], [6.284, 3.88, 22.534], [0.853, 9.779, 20.151], [3.164, 9.355, 21.998], [3.202, 3.798, 17.848], [10.156, 6.771, 24.162], [4.072, 8.938, 23.751], [5.372, 2.075, 13.879], [6.298, 4.447, 19.013], [4.53, 3.659, 24.596], [5.39, 0.019, 24.242], [7.917, 3.298, 23.58], [7.223, 4.121, 20.864], [9.421, 0.587, 18.883], [4.364, 7.404, 17.555], [8.172, 8.908, 19.141], [9.284, 1.803, 23.458], [9.037, 4.692, 17.008], [0.105, 0.354, 24.069], [4.988, 6.076, 19.158], [3.005, 2.467, 19.357], [6.726, 0.118, 22.616], [10.012, 5.354, 15.331], [5.789, 0.143, 20.573], [2.776, 7.352, 23.977], [1.586, 0.222, 22.548], [6.31, 7.344, 16.998], [1.192, 6.829, 22.77], [5.697, 8.773, 22.348], [0.277, 1.82, 22.022], [10.456, 5.123, 22.093], [0.734, 8.798, 22.885], [4.551, 0.071, 14.494], [4.544, 5.243, 13.124], [2.937, 1.8, 13.247], [6.825, 7.249, 10.722], [0.475, 6.91, 14.537], [9.633, 3.077, 18.032], [0.818, 6.221, 11.718], [9.947, 3.465, 14.36], [2.271, 0.762, 16.288], [0.754, 9.602, 14.659], [4.744, 3.586, 20.035], [1.228, 2.013, 18.652], [2.605, 8.095, 13.51], [4.924, 3.384, 12.414], [2.78, 1.026, 20.816], [3.523, 6.042, 16.398], [7.145, 0.657, 18.85], [6.287, 4.769, 17.013], [4.284, 0.39, 16.515], [6.14, 0.017, 17.223], [4.376, 9.093, 13.05], [3.286, 10.146, 11.724], [6.694, 5.822, 15.528], [2.247, 3.893, 20.726], [2.299, 6.033, 18.615], [0.968, 1.113, 14.716]]}, "structure_after_r2SCAN": {"cell_angstrom": [10.5, 10.5, 30.0], "elements": "O O O Si O O Si Si O O O O O O Si O O Si Si O O O Si O O Si Si Si Si O O O Si Si O O O O O O O O O Si O Si O O O O O O Si Si Si O Si O Si O Si O O Si O Si Si O O O O O O O Hf Hf O O O Hf O O O Hf O Hf Hf O O O O Hf O Hf O O Hf O Hf O Hf O O Hf O Hf O O O O O O Hf O O O O Hf Hf Hf O O O O O Hf O Hf O O O Hf Hf Hf O O Hf O Hf O O O O O Po O Po O Po O O O O O O O O O O Po O Ta O Po O Ta O O Po", "tags": "0101010001001100011110011111000000101000011100110011001110000000111100112121111221111222211111112111122221221222211122112221111212112112212211211111111111111111111111111", "positions_angstrom": [[1.491, 1.993, 8.934], [2.362, 4.292, 10.355], [9.067, 2.102, 5.428], [0.915, 8.318, 13.762], [9.126, 8.83, 7.585], [4.588, 8.13, 10.594], [10.117, 4.784, 8.309], [3.852, 3.66, 6.597], [1.049, 8.034, 7.652], [0.067, 8.546, 12.367], [8.272, 7.332, 5.585], [5.706, 0.946, 8.155], [7.258, 2.138, 9.908], [0.295, 10.151, 9.172], [5.2, 6.271, 7.211], [8.322, 10.027, 5.39], [3.523, 3.583, 8.157], [0.54, 1.09, 9.883], [1.433, 5.618, 10.332], [8.106, 6.926, 15.712], [5.188, 4.37, 14.467], [2.605, 4.09, 5.684], [10.39, 8.672, 8.588], [1.194, 1.088, 11.369], [8.457, 3.398, 12.017], [8.444, 2.134, 11.039], [6.984, 10.358, 11.603], [2.146, 5.124, 17.084], [1.323, 4.971, 6.059], [8.034, 4.657, 5.782], [4.728, 7.453, 6.205], [4.507, 6.543, 8.659], [7.152, 0.854, 8.906], [3.943, 8.838, 6.501], [2.279, 6.922, 9.757], [4.949, 4.838, 6.507], [10.452, 5.001, 9.833], [9.481, 3.463, 7.605], [6.614, 1.457, 5.709], [8.233, 0.871, 7.687], [0.058, 4.29, 5.319], [7.096, 10.086, 9.936], [3.789, 9.045, 16.383], [3.658, 7.741, 9.328], [1.112, 4.947, 7.687], [1.286, 8.006, 6.04], [9.722, 1.98, 10.08], [3.509, 1.96, 10.449], [4.82, 10.1, 6.074], [6.773, 6.34, 7.472], [5.328, 6.844, 14.114], [10.046, 7.78, 9.869], [9.26, 3.594, 5.988], [5.319, 1.043, 6.564], [2.738, 2.957, 9.436], [8.628, 6.722, 11.69], [2.802, 1.184, 11.716], [9.29, 6.03, 7.67], [9.034, 8.709, 5.961], [0.013, 8.662, 5.311], [8.076, 6.075, 6.588], [2.578, 8.879, 5.651], [1.52, 6.485, 5.562], [8.101, 0.973, 6.064], [8.322, 0.737, 11.898], [10.108, 7.317, 11.448], [8.236, 3.517, 13.65], [7.188, 2.391, 14.093], [3.565, 8.89, 8.08], [4.25, 2.17, 6.168], [6.945, 8.796, 12.123], [5.725, 0.565, 12.275], [6.48, 5.39, 23.824], [9.671, 6.911, 18.444], [3.768, 5.627, 23.924], [3.689, 10.025, 20.144], [9.978, 7.568, 20.74], [7.267, 2.828, 18.234], [10.006, 1.076, 16.157], [3.884, 1.725, 23.964], [7.792, 0.276, 23.966], [4.633, 2.075, 15.714], [0.806, 8.854, 17.538], [9.056, 9.694, 20.406], [3.136, 8.479, 19.029], [6.549, 7.318, 23.138], [0.985, 3.583, 22.355], [4.846, 7.34, 24.357], [10.065, 3.508, 23.943], [0.73, 4.787, 16.388], [6.077, 5.778, 11.602], [0.956, 7.791, 19.196], [9.671, 4.176, 19.494], [7.874, 7.414, 17.7], [8.071, 0.919, 21.398], [7.763, 5.03, 14.157], [9.142, 9.098, 23.759], [2.007, 6.809, 20.923], [3.271, 5.431, 20.245], [3.762, 0.832, 18.377], [0.429, 0.255, 17.798], [7.608, 8.076, 24.531], [7.895, 6.2, 21.993], [8.758, 5.127, 23.518], [5.275, 1.974, 22.531], [8.923, 5.858, 20.248], [2.298, 2.134, 22.882], [4.478, 5.414, 22.109], [7.288, 6.105, 19.058], [1.913, 5.04, 23.361], [2.562, 0.017, 24.123], [8.067, 9.031, 22.049], [5.97, 3.896, 22.376], [0.505, 9.817, 19.953], [2.845, 9.368, 21.845], [2.848, 3.828, 17.702], [9.841, 6.787, 24.004], [3.757, 8.954, 23.593], [5.208, 2.101, 13.771], [6.011, 4.479, 18.85], [4.215, 3.675, 24.438], [5.076, 0.035, 24.084], [7.603, 3.314, 23.422], [6.924, 4.14, 20.709], [9.062, 0.589, 18.675], [3.959, 7.39, 17.42], [7.737, 8.994, 19.015], [8.969, 1.819, 23.301], [8.641, 4.856, 16.87], [-0.21, 0.37, 23.911], [4.665, 6.099, 19.006], [2.729, 2.484, 19.21], [6.412, 0.134, 22.458], [9.676, 5.522, 15.234], [5.559, 0.135, 20.444], [2.461, 7.368, 23.819], [1.271, 0.238, 22.39], [5.924, 7.327, 16.846], [0.877, 6.845, 22.612], [5.382, 8.789, 22.19], [-0.04, 1.844, 21.859], [10.136, 5.14, 21.922], [0.419, 8.814, 22.727], [4.457, 0.056, 14.439], [4.479, 5.191, 12.78], [3.012, 1.882, 13.152], [6.902, 7.33, 10.729], [0.246, 7.059, 14.516], [9.374, 3.235, 17.784], [0.814, 6.213, 11.707], [9.72, 3.602, 14.343], [2.122, 0.821, 16.278], [0.71, 9.754, 14.502], [4.461, 3.608, 19.856], [0.935, 2.021, 18.535], [2.516, 8.055, 13.532], [5.03, 3.393, 12.178], [2.487, 1.016, 20.64], [3.13, 6.067, 16.198], [6.909, 0.763, 18.756], [5.915, 4.77, 16.839], [4.182, 0.415, 16.453], [6.031, 0.043, 17.071], [4.249, 9.043, 13.083], [3.163, 10.108, 11.748], [6.35, 5.862, 15.396], [1.972, 3.906, 20.577], [2.015, 6.115, 18.448], [0.92, 1.219, 14.705]]}, "run_times": ["melt and quench of 2 cells with the learned potential PET-MAD, 64 runs (169 atoms): 2,143 to 4,948 s each on 4 vCPUs (AMD EPYC, Intel Xeon).", "r²SCAN relaxation, 128 runs (169 atoms): 543 to 2,041 s each on 16 vCPUs (AMD EPYC, Intel Xeon).", "HSE06 single point, 4 runs (169 atoms): 779 to 1,603 s each on 16 vCPUs (AMD EPYC)."]}